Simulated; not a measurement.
{"material": "amorphous SiO₂/largely crystalline HfO₂ with an oxide layer of Ga", "family": "dipole layers between amorphous silica and largely crystalline hafnia", "design": {"dopant": "Ga", "codopant": null, "share": 50}, "added_cations_1e14_per_cm2": {"Ga": 7.26}, "method": "Learned potentials made this structure. NEP89 quenched the two films, and PET-MAD relaxed them, and then, with every mass set to 25 u, melted the middle of the stack at 5000 K, held it at 3200 K for 4.5 ps, cooled it to 1400 K in 9 ps and then to 100 K, and relaxed it. r²SCAN at 500 eV (PAW, Γ point, dipole correction) then relaxed it for up to 12 steps, towards 0.12 eV/Å. Atoms tagged 0 stayed where the potentials put them, and those tagged 2 moved as one body. The undoped stacks' and crystalline oxides' values were calculated beforehand in the DFT code, with the same PAW files. A threshold shift is the vacuum step of a blank, which is the same stack with a layer of HfO₂, less this stack's.", "check_against_measurements": "This method missed its check: for six elements, differences between mean shifts were 0.32 V off, where 0.25 was allowed and predicting no change gives 0.44. That supports a large change's direction, and not its size. The other quantities are unchecked. No measured shift was compared for Ga.", "limits": "There is no silicon channel, gate metal or fixed charge, and the layer was put at the interface by hand. The potentials have no explicit long-range electrostatics. PET-MAD's energies favour large dipoles more than r²SCAN's do, so it probably exaggerates differences between layers. The slab's free faces can set its gap. The melt's height is fixed by an assumed volume for each oxide, which the added thickness mostly repeats.", "note": "This is one small glass. Its step scatters from glass to glass by 0.6 to 1.2 V, depending on the layer, so only the mean of many is a prediction. A state's shares are as the DFT code divides it among the atoms, and another division would give other shares.", "zero_of_the_shifts": "The blank only adds HfO₂ to HfO₂, which should shift nothing, yet its vacuum step lies 0.26 ± 0.05 V from that of the stack with no layer, for an unknown cause. So the zero of these shifts is unsure by about that much, and those from the blank were mostly more negative than the measured ones.", "threshold_shift_of_all_cells_V": {"mean": 0.137, "standard_error": 0.067, "cells": 128, "mean_from_the_stack_with_no_layer": 0.402}, "r2SCAN": {"vacuum_step_hafnia_less_silica_eV": -1.864, "slab_gap_eV": 4.185, "highest_filled_state_shares": {"O": 0.95, "Si": 0.02, "Hf": 0.02, "Ga": 0.02}, "lowest_empty_state_shares": {"O": 0.56, "Si": 0.04, "Hf": 0.14, "Ga": 0.27}, "threshold_shift_V": 0.039, "largest_force_left_eV_per_angstrom": 0.092, "dopants": {"Ga": {"effective_coordination_number": 4.3, "oxygen_bond_angstrom": 1.888, "share_of_its_oxygens_on_Si": 0.28, "share_of_its_oxygens_on_Hf": 0.76}}, "Si_O_Si_bridges": 40, "oxygens_on_one_Si": 16, "O_O_bonds": 0}, "structure_from_the_learned_potentials": {"cell_angstrom": [10.5, 10.5, 29.0], "elements": "O Si O O O O O O Si Si O O O Si O O O Si O O Si O O O Si Si O Si Si Si Si O O O O O O Si Si O Si O Si O O O O O Si Si O O O Si O O O Si O O Si O Si O O Si Si O O O O O Hf O O O Hf O O O O O O O O O Hf O Hf O O O O O O O Hf O O O O O Hf O Hf O O O Hf O Hf Hf Hf O O O Hf O Hf Hf O O O Hf Hf O Hf O Hf O O Hf O O O Hf O Hf Hf Hf O Hf O O O O O Ga O O Ga Ga Ga O Ga Ga O O Ga O O O O Ga", "tags": "11000011000111110101000110110001100010001001010111000100100101010110100021211122221122221212212211122111121222221212111121122122212211111212211111111111111111111111", "positions_angstrom": [[0.246, 2.601, 10.248], [0.716, 1.247, 9.555], [7.84, 9.416, 5.919], [8.157, 5.403, 7.709], [1.144, 0.239, 6.166], [3.814, 4.537, 5.907], [6.28, 9.177, 10.815], [6.865, 0.936, 9.906], [5.002, 1.686, 6.442], [2.759, 5.348, 6.869], [5.724, 2.92, 5.696], [0.21, 4.206, 12.348], [1.408, 0.429, 10.82], [2.868, 0.29, 17.126], [7.491, 5.94, 11.744], [5.138, 6.587, 12.655], [7.448, 3.324, 9.217], [8.247, 6.155, 13.163], [1.737, 1.59, 8.288], [4.374, 0.346, 10.11], [8.158, 5.497, 6.081], [0.932, 2.723, 5.968], [3.029, 6.828, 6.288], [9.386, 4.801, 10.106], [9.812, 8.495, 12.046], [9.995, 9.21, 8.972], [9.573, 7.058, 12.792], [9.842, 3.604, 11.131], [6.322, 9.556, 6.485], [4.019, 7.942, 6.903], [8.679, 4.283, 8.759], [5.306, 5.608, 10.249], [8.663, 9.56, 12.583], [1.177, 5.092, 6.768], [6.14, 9.698, 8.103], [0.122, 8.522, 5.923], [3.167, 2.404, 11.937], [4.744, 5.787, 8.765], [5.435, 4.437, 6.15], [9.903, 0.354, 9.021], [5.917, 5.474, 11.751], [5.652, 0.36, 5.825], [0.051, 3.935, 6.546], [4.821, 7.153, 15.191], [9.838, 3.474, 7.941], [5.092, 2.842, 10.28], [8.956, 8.503, 7.959], [0.22, 1.193, 13.217], [1.358, 0.148, 12.44], [6.246, 2.321, 9.294], [4.578, 7.365, 8.34], [5.369, 8.294, 6.072], [9.338, 4.465, 5.592], [5.717, 7.448, 13.913], [8.583, 6.984, 5.681], [2.973, 9.179, 6.813], [5.043, 2.907, 14.876], [1.333, 9.26, 6.77], [5.412, 1.902, 7.987], [9.491, 6.159, 16.159], [9.041, 8.372, 6.337], [2.665, 0.27, 13.342], [1.845, 1.586, 6.668], [5.754, 9.057, 13.662], [5.596, 4.886, 7.712], [4.358, 1.68, 11.135], [5.839, 10.166, 9.632], [3.397, 1.702, 6.259], [9.805, 8.503, 10.427], [3.217, 5.222, 8.452], [0.969, 8.95, 8.326], [6.674, 5.241, 5.452], [6.47, 7.778, 23.122], [7.725, 1.233, 13.713], [10.426, 6.04, 23.496], [3.955, 7.624, 17.818], [0.008, 7.878, 16.231], [6.391, 2.814, 19.135], [2.368, 9.536, 23.543], [5.172, 9.527, 23.492], [2.686, 4.281, 21.719], [10.467, 4.292, 21.532], [10.219, 3.253, 15.449], [4.394, 4.215, 17.436], [2.368, 6.03, 23.537], [7.942, 0.782, 21.731], [6.468, 0.779, 23.119], [7.614, 9.532, 23.548], [0.006, 4.371, 19.302], [10.473, 0.783, 21.535], [1.326, 4.853, 17.626], [10.418, 2.543, 23.486], [2.692, 0.781, 21.728], [4.361, 0.586, 17.647], [5.223, 7.773, 21.534], [7.945, 7.786, 21.738], [3.583, 2.027, 13.907], [8.358, 4.649, 13.916], [7.29, 7.043, 14.126], [5.216, 4.278, 21.526], [2.362, 2.535, 23.538], [1.127, 6.035, 19.826], [5.168, 0.901, 19.385], [9.523, 9.454, 19.871], [6.668, 10.237, 12.474], [10.475, 7.797, 21.543], [2.13, 3.349, 14.444], [7.939, 4.287, 21.726], [3.806, 6.03, 22.009], [7.609, 2.532, 23.537], [9.057, 6.036, 22.022], [1.218, 4.284, 23.115], [2.299, 6.482, 18.235], [5.221, 0.774, 21.531], [9.925, 9.484, 15.2], [5.171, 6.023, 23.488], [7.897, 6.373, 17.943], [6.321, 5.816, 19.135], [5.172, 7.683, 19.401], [1.458, 3.238, 16.481], [5.167, 2.531, 23.484], [4.4, 9.531, 19.922], [2.789, 9.6, 16.057], [1.224, 7.786, 23.126], [1.219, 0.785, 23.12], [3.824, 6.014, 19.824], [3.808, 9.531, 22.014], [7.614, 6.029, 23.546], [9.052, 2.536, 22.012], [8.941, 4.303, 17.996], [10.424, 9.544, 23.506], [3.803, 2.532, 22.008], [3.961, 2.515, 19.916], [5.275, 1.213, 12.45], [9.369, 0.68, 17.872], [8.052, 2.296, 18.184], [9.122, 6.212, 19.723], [6.464, 4.28, 23.114], [0.235, 0.855, 19.293], [9.061, 9.536, 22.026], [2.693, 7.784, 21.73], [4.989, 4.26, 19.324], [9.351, 2.524, 19.896], [1.911, 6.978, 16.127], [6.963, 5.346, 16.428], [5.946, 4.033, 12.488], [2.512, 1.589, 16.185], [10.39, 7.646, 19.674], [6.899, 8.197, 18.647], [0.704, 9.15, 12.574], [5.765, 3.878, 16.22], [0.464, 3.071, 13.686], [9.284, 0.206, 14.039], [7.038, 0.47, 18.719], [3.483, 7.964, 16.01], [8.224, 9.583, 18.454], [0.853, 2.618, 18.407], [1.828, 0.145, 18.388], [8.657, 4.453, 15.846], [0.913, 7.981, 18.182], [7.48, 2.883, 16.351], [8.585, 2.787, 11.704], [8.955, 8.167, 17.507], [7.405, 3.062, 13.044]]}, "structure_after_r2SCAN": {"cell_angstrom": [10.5, 10.5, 29.0], "elements": "O Si O O O O O O Si Si O O O Si O O O Si O O Si O O O Si Si O Si Si Si Si O O O O O O Si Si O Si O Si O O O O O Si Si O O O Si O O O Si O O Si O Si O O Si Si O O O O O Hf O O O Hf O O O O O O O O O Hf O Hf O O O O O O O Hf O O O O O Hf O Hf O O O Hf O Hf Hf Hf O O O Hf O Hf Hf O O O Hf Hf O Hf O Hf O O Hf O O O Hf O Hf Hf Hf O Hf O O O O O Ga O O Ga Ga Ga O Ga Ga O O Ga O O O O Ga", "tags": "11000011000111110101000110110001100010001001010111000100100101010110100021211122221122221212212211122111121222221212111121122122212211111212211111111111111111111111", "positions_angstrom": [[0.269, 2.609, 10.232], [0.715, 1.248, 9.543], [7.84, 9.416, 5.919], [8.157, 5.403, 7.709], [1.144, 0.239, 6.166], [3.814, 4.537, 5.907], [6.216, 9.171, 10.797], [6.828, 0.935, 9.936], [5.002, 1.686, 6.442], [2.759, 5.348, 6.869], [5.724, 2.92, 5.696], [0.251, 4.257, 12.294], [1.405, 0.398, 10.777], [2.699, 0.178, 16.938], [7.491, 5.988, 11.702], [5.136, 6.632, 12.6], [7.448, 3.324, 9.217], [8.24, 6.178, 13.125], [1.737, 1.59, 8.288], [4.329, 0.354, 10.038], [8.158, 5.497, 6.081], [0.932, 2.723, 5.968], [3.029, 6.828, 6.288], [9.394, 4.824, 10.087], [9.799, 8.506, 12.021], [9.995, 9.21, 8.972], [9.57, 7.083, 12.796], [9.876, 3.632, 11.099], [6.322, 9.556, 6.485], [4.019, 7.942, 6.903], [8.679, 4.283, 8.759], [5.312, 5.601, 10.235], [8.646, 9.591, 12.501], [1.177, 5.092, 6.768], [6.14, 9.698, 8.103], [0.122, 8.522, 5.923], [3.09, 2.37, 11.861], [4.744, 5.787, 8.765], [5.435, 4.437, 6.15], [9.903, 0.354, 9.021], [5.924, 5.503, 11.727], [5.652, 0.36, 5.825], [0.051, 3.935, 6.546], [4.787, 7.198, 15.112], [9.838, 3.474, 7.941], [5.068, 2.853, 10.26], [8.956, 8.503, 7.959], [0.252, 1.205, 13.156], [1.364, 0.126, 12.392], [6.238, 2.328, 9.294], [4.578, 7.365, 8.34], [5.369, 8.294, 6.072], [9.338, 4.465, 5.592], [5.711, 7.495, 13.853], [8.583, 6.984, 5.681], [2.973, 9.179, 6.813], [5.032, 2.805, 14.77], [1.333, 9.26, 6.77], [5.412, 1.902, 7.987], [9.422, 6.154, 16.025], [9.041, 8.372, 6.337], [2.688, 0.195, 13.271], [1.845, 1.586, 6.668], [5.777, 9.104, 13.624], [5.596, 4.886, 7.712], [4.304, 1.676, 11.068], [5.797, 10.167, 9.613], [3.397, 1.702, 6.259], [9.798, 8.48, 10.408], [3.217, 5.222, 8.452], [0.969, 8.95, 8.326], [6.674, 5.241, 5.452], [6.332, 7.751, 22.895], [7.706, 1.269, 13.631], [10.289, 6.012, 23.268], [3.811, 7.635, 17.632], [-0.063, 7.882, 16.048], [6.228, 2.792, 18.836], [2.23, 9.508, 23.315], [5.035, 9.5, 23.264], [2.549, 4.253, 21.491], [10.33, 4.264, 21.305], [10.248, 3.267, 15.352], [4.222, 4.168, 17.196], [2.231, 6.003, 23.309], [7.805, 0.754, 21.504], [6.331, 0.751, 22.891], [7.477, 9.505, 23.321], [-0.098, 4.347, 19.096], [10.336, 0.755, 21.308], [1.258, 4.808, 17.522], [10.281, 2.516, 23.259], [2.555, 0.753, 21.5], [4.222, 0.408, 17.417], [5.086, 7.745, 21.306], [7.808, 7.758, 21.51], [3.551, 1.974, 13.821], [8.365, 4.666, 13.834], [7.275, 7.066, 14.08], [5.078, 4.25, 21.298], [2.225, 2.507, 23.31], [0.974, 6.042, 19.648], [5.014, 0.858, 19.141], [9.358, 9.43, 19.653], [6.655, 10.276, 12.403], [10.338, 7.769, 21.315], [2.165, 3.371, 14.346], [7.802, 4.259, 21.498], [3.669, 6.002, 21.782], [7.472, 2.505, 23.31], [8.92, 6.008, 21.794], [1.081, 4.257, 22.888], [2.166, 6.478, 18.071], [5.084, 0.747, 21.303], [9.854, 9.516, 15.083], [5.034, 5.996, 23.26], [7.771, 6.381, 17.737], [6.177, 5.795, 18.915], [5.048, 7.656, 19.177], [1.514, 3.23, 16.357], [5.03, 2.503, 23.257], [4.272, 9.5, 19.718], [2.461, 9.466, 15.914], [1.087, 7.758, 22.898], [1.082, 0.757, 22.893], [3.683, 5.981, 19.608], [3.671, 9.504, 21.787], [7.477, 6.001, 23.319], [8.915, 2.508, 21.785], [8.841, 4.276, 17.796], [10.287, 9.516, 23.279], [3.666, 2.504, 21.78], [3.82, 2.482, 19.678], [5.217, 1.207, 12.384], [9.239, 0.66, 17.653], [7.931, 2.266, 17.965], [8.976, 6.193, 19.509], [6.327, 4.252, 22.886], [0.089, 0.832, 19.091], [8.924, 9.508, 21.799], [2.556, 7.756, 21.503], [4.845, 4.233, 19.085], [9.211, 2.497, 19.669], [1.806, 6.868, 15.957], [6.86, 5.323, 16.256], [5.955, 4.063, 12.464], [2.428, 1.499, 16.004], [10.232, 7.631, 19.449], [6.753, 8.184, 18.39], [0.69, 9.145, 12.549], [5.703, 3.868, 16.047], [0.491, 3.095, 13.603], [9.269, 0.265, 13.939], [6.896, 0.451, 18.507], [3.338, 7.906, 15.816], [8.083, 9.578, 18.202], [0.762, 2.579, 18.239], [1.686, 0.106, 18.221], [8.647, 4.429, 15.74], [0.792, 7.98, 17.991], [7.451, 2.871, 16.125], [8.624, 2.814, 11.683], [8.852, 8.162, 17.304], [7.413, 3.084, 12.989]]}, "run_times": ["melt and quench of 2 cells with the learned potential PET-MAD, 64 runs (164 atoms): 2,658 to 6,344 s each on 4 vCPUs (AMD EPYC, Intel Xeon).", "r²SCAN relaxation, 128 runs (164 atoms): 89 to 1,094 s each on 16 vCPUs (AMD EPYC, Intel Xeon).", "HSE06 single point, 4 runs (164 atoms): 358 to 728 s each on 16 vCPUs (AMD EPYC, Intel Xeon)."]}